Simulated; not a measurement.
{"formula": "UIr", "space_group": "Cmcm", "property": "orbital make-up of the electronic states", "method": {"name": "r²SCAN, with Löwdin's projections of the states", "program": "our DFT code", "known_error": "In our tests on 61 crystals, our DFT code and VASP agreed within 0.05 eV on a centre and 1 point on a share nine times in ten, but another choice of orbitals often changes a share by 10 to 60% of itself, and typically moves a centre by 0.1 eV, or by 0.3 for an early metal's d and 0.7 for a metal's p."}, "notes": ["Our DFT code projects the states on free atoms' orbitals, made orthogonal by Löwdin's method, and our own script averages over energy, so counts and shares are approximate.", "A shell's centre is the mean energy of the middle 80% of its filled states, over all its element's atoms, and its marks are the means around their 10% and 90% points. Its count includes its share of the bonds, so a formally empty shell has one too.", "Energies are from the Fermi level, and states are counted down to −12 eV, or −17 for U 6d. A shell may have gaps between its marks, so its centre is a mean and needn't be a level. Weight in a distant band can pull a mark far out, and the centre too.", "In reality the 5f states of U are much changed by spin–orbit coupling and by correlation, which are left out, so their figures are only a rough guide.", "Densities of states are of both spins, and are converged to about 5%, except beside narrow peaks and in dips. Those at the Fermi level are averaged over about 0.1 eV, so beside a steep edge they take in its tail.", "The rest of the states lies in shells that aren't named, such as most elements' outer s, or in no orbital, as between the atoms. Most metals' empty p shells aren't projected on, so their neighbours' counts and shares take in part of that weight.", "The d shell of U is wide enough to take in part of the neighbours' states, so its weight in the filled states and at the Fermi level can be too high.", "These states are calculated without spin–orbit coupling, which would split Ir 5d.", "The remaining notes are on the crystal's structure and ground state.", "A partly filled 5f shell has several states in r²SCAN, and a calculation can end in one that is up to 0.1 eV per atom above the lowest, with another gap and another ranking of the magnetic orders. In our tests, r²SCAN's volumes for metals with moments on uranium ran from 4% too small to 7% too large.", "DFT can miss strong correlation in the 5f bands of uranium, so the real states at the Fermi level may be quite different.", "r²SCAN can give a metal moments that are too large, or that the real one lacks, and can choose the wrong order."], "caution": "The crystal's structure or ground state is in some doubt; see the notes after the results.", "structure": {"cell": {"a": 3.835, "b": 10.896, "c": 4.059}, "sites": [["U", "4c", 0, 0.1355, 0.25], ["Ir", "4c", 0, 0.4022, 0.25]], "relaxed_in": "r²SCAN", "starting_structure": "a calculated one from the Materials Project"}, "values": {"filled_shells": {"U 6d": {"electrons_per_atom": 2.7, "centre_eV": -3.07, "lower_mark_eV": -5.1, "upper_mark_eV": -0.5}, "U 5f": {"electrons_per_atom": 2.9, "centre_eV": -1.0, "lower_mark_eV": -3.2, "upper_mark_eV": -0.1}, "Ir 5d": {"electrons_per_atom": 7.7, "centre_eV": -3.26, "lower_mark_eV": -4.6, "upper_mark_eV": -2.0}}, "states_at_the_fermi_level_per_eV_per_atom": 1.46, "mean_states_per_eV_per_atom_in_ranges_from_the_fermi_level": {"−1.5 to 0 eV": 1.01, "−0.3 to 0 eV": 1.5, "0 to 0.3 eV": 1.44, "0 to 1.5 eV": 2.02}, "shares_at_the_fermi_level_percent": {"U 5f": 67, "U 6d": 20, "Ir 5d": 7, "the rest": 7}, "states_at_the_fermi_level_per_eV_per_atom_of_its_element": {"U 6d": 0.58, "U 5f": 1.95, "Ir 5d": 0.2}}, "ground_state": {"method": "r²SCAN", "program": "our DFT code", "energy_above_hull_meV_per_atom": 0, "magnetic_order": "antiferromagnetic", "kind_of_order_is_decided_in_this_method": false}, "notes_on_the_results": {"notes": ["Within 1.5 eV of the Fermi level the density of states, per eV and atom and averaged over about 0.1 eV, is highest (3.60) at +1.35 eV. Within 1.5 eV of the Fermi level it is lowest (0.24) at −1.40 eV.", "The remaining notes are on the crystal's structure and ground state.", "The crystal's relaxation began in space group P2_1 with 16 atoms in the primitive cell, and ended within 0.03 Å of the higher symmetry of space group Cmcm.", "The ground state's moments on uranium are the spins alone, without the orbital moments that spin–orbit coupling brings. The real moments on uranium, and their order, may be quite different, and in many such metals they vanish.", "The magnetic order is undecided, since the lowest states are too close to rank with confidence."]}, "run_times": {"this_property": ["Our DFT code, r²SCAN single point with density of states (16 atoms, 196 k-points, 864-point k-mesh for the density of states, spin-polarised): 13 min on 16 vCPUs (AMD EPYC)."]}}